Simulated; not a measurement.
{"formula": "Mg2SnNb2O8", "space_group": "C2/c", "property": "Mössbauer parameters", "of": {"nucleus": "119Sn"}, "method": {"name": "r²SCAN", "program": "dft", "known_error": "In our tests its isomer shifts missed 27 measured ones by 0.12 mm/s on average, and its splittings were typically a quarter off, and too large for tin(II)."}, "notes": ["The parameters are for atoms at rest. Velocities are for the γ ray of 23.87 keV. The splitting has the sign of eQVzz, for the excited level's tabulated quadrupole moment Q of −132 mb (Stone, IAEA, INDC(NDS)-0833, 2021).", "The isomer shift is against CaSnO₃ or SnO₂, from the density at the nucleus by a straight line that is fitted to the measured shifts of 27 sites. How well it ranks similar crystals hasn't been tested.", "Spin–orbit coupling is left out, which can move the gradients at and beside Sn. In our tests it moved some heavy elements' by next to nothing, and Bi's in Bi₂Se₃ by over half.", "The remaining notes are on the crystal's structure and ground state.", "The gap in r²SCAN is typically 20 to 30% too narrow, by our tests."], "structure": {"cell": {"a": 20.671, "b": 5.995, "c": 5.234, "beta": 91.21}, "sites": [["Mg", "8f", 0.2314, 0.1387, 0.2453], ["Sn", "4e", 0, 0.1991, 0.25], ["Nb", "8f", 0.1269, 0.3254, 0.7281], ["O", "8f", 0.0695, 0.1159, 0.6117], ["O", "8f", 0.0834, 0.4186, 0.032], ["O", "8f", 0.1926, 0.3889, 0.4504], ["O", "8f", 0.1957, 0.1456, 0.8825]], "relaxed_in": "r²SCAN", "starting_structure": "a calculated one from the Materials Project"}, "values": {"sites": {"Sn": {"isomer_shift_mm_per_s": 4.32, "quadrupole_splitting_mm_per_s": 0.29, "Vzz_1e21_V_per_m2": -3.36, "asymmetry": 0.5, "Vzz_axis": "at 25° to its shortest bond (to O)"}}}, "ground_state": {"method": "r²SCAN", "program": "dft", "energy_above_hull_meV_per_atom": 93, "magnetic_order": "none"}, "notes_on_the_results": {"notes": ["By Löwdin's projections, Sn's valence shell holds 1.85 s and 1.11 p electrons, of which the p orbital along the axis of Vzz holds 0.37 electrons, and the two across it 0.37 each on average. These counts move charge from anions to cations, so they compare only between sites with like neighbours, and to about 0.03 electron. In our tests an imbalance of under 0.2 electron followed the gradient poorly. In a few test crystals an s electron was worth about +3.6 mm/s of shift, and a p electron −0.4."]}, "run_times": {"this_property": ["r²SCAN single point with electric field gradients (26 atoms, 120 k-points): 9 s on 16 vCPUs (AMD EPYC).", "r²SCAN single point (26 atoms, 120 k-points): 14 s on 16 vCPUs (Intel Xeon).", "Together these used 6.1 vCPU-minutes."]}}